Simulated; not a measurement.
{"formula": "PdGa", "space_group": "P2_13", "property": "relaxed structure and ground state", "method": {"name": "PBE", "program": "dft", "in_general": "The crystal is relaxed with density functional theory in a plane-wave PAW code, using PBE, a GGA functional, with spin. DFT starts from a learned potential's guess (PET-MAD or PET-OMat) where that lies near the starting structure, and from the starting structure too where the guess goes far. A few collinear magnetic orders are tried wherever a moment survives, and the relaxation keeps the starting symmetry unless such an order lowers it. All this is at 0 K, for perfectly ordered crystals, without zero-point energy, spin–orbit coupling, a Hubbard U or long-range dispersion forces."}, "values": {"volume_Å3_per_atom": 15.26, "density_g_per_cm3": 9.58, "formation_energy_eV_per_atom": -0.648, "band_gap_eV": 0.0, "magnetic_order": "none"}, "structure": {"cell": {"a": 4.961}, "sites": [["Pd", "4a", 0.359, 0.359, 0.359], ["Ga", "4a", 0.6572, 0.6572, 0.6572]], "relaxed_in": "PBE", "starting_structure": "a measured one from the Crystallography Open Database", "before_relaxation": {"space_group": "P2_13", "cell": {"a": 4.897}, "sites": [["Pd", "4a", 0.3576, 0.3576, 0.3576], ["Ga", "4a", 0.657, 0.657, 0.657]]}}, "measured": ["Measured at 295 K: a = 4.897 Å (Armbrüster et al., Zeitschrift für Kristallographie - New Crystal Structures 225, 617, 2010; COD 8103055). The relaxed volume is 4.0% larger. In the measured cell, the relaxed fractional coordinates put every atom within 0.02 Å of its measured place."], "notes_on_the_results": {"notes": ["Relaxed PdGa: space group P2_13, 8 atoms in the primitive cell, 15.26 Å³ per atom, 9.58 g/cm³", "Neighbours: Pd has 7 Ga (1 at 2.56, 3 at 2.60 and 3 at 2.75 Å) and 6 Pd at 3.05 Å. Ga has 7 Pd (1 at 2.56, 3 at 2.60 and 3 at 2.75 Å) and 6 Ga at 3.07 Å.", "Formation energy: −0.648 eV per atom, from fcc Pd (space group Fm-3m) and α-Ga (space group Cmce).", "Magnetism: no moments. No lower state came from starting with parallel spins.", "Band gap (PBE): none, so it is a metal. Its electrons could fill whole bands, but these overlap the next by at least 1.49 eV. The density of states at the Fermi level, averaged over about 0.1 eV, is 0.28 per eV per atom."]}, "run_times": {"this_calculation": ["PBE single point, 5 runs (8 atoms): from 2 s (250 k-points, light settings) to 9 s (250 k-points, spin-polarised, light settings) on 4 vCPUs (AMD EPYC), summing to 29 s.", "PBE relaxation (8 atoms, 432 k-points, 6 steps): 36 s on 4 vCPUs (AMD EPYC).", "PBE single point with band energies (8 atoms, 432 k-points, bands at 139 k-points): 14 s on 4 vCPUs (AMD EPYC).", "Together these used 5.3 vCPU-minutes."]}}